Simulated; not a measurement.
{"formula": "BaSrHfSnO6", "space_group": "F-43m", "property": "surface energy and band edges", "of": {"face": "(3 1 1)", "terminations": ["Sn, with BaO3 at 0.62 Å beneath it as cut", "SrO3, with Hf at 0.62 Å beneath it as cut"]}, "method": {"name": "r²SCAN on a slab", "program": "dft"}, "notes": ["The cut breaks 12.4 Ba–O (2.91 Å), 12.4 Sr–O (2.91 Å), 5.3 Sn–O (2.05 Å) and 3.6 Hf–O (2.07 Å) bonds per nm², for the two new faces together.", "The slab's two sides differ, so its energy and stress are their means, and any pair of numbers is in the order of the terminations.", "The slab is bare and stoichiometric. A learned potential (PET-OMat) chose its cut.", "The values leave out spin–orbit coupling.", "The remaining notes are on the crystal's structure and ground state.", "The gap in r²SCAN is typically 20 to 30% too narrow, by our tests."], "caution": "Some of these results are doubtful; see the notes after them.", "structure": {"cell": {"a": 8.242}, "sites": [["Ba", "4a", 0, 0, 0], ["Sr", "4b", 0.5, 0.5, 0.5], ["Hf", "4c", 0.25, 0.25, 0.25], ["Sn", "4d", 0.75, 0.75, 0.75], ["O", "24g", -0.0008, 0.25, 0.25]], "relaxed_in": "r²SCAN", "starting_structure": "a calculated one from the Materials Project", "slab": {"atoms": 80, "thickness_A": 19.9, "surface_cell": {"a": 5.83, "b": 10.09, "gamma": 106.8}}}, "values": {"mean_surface_energy_J_per_m2": null, "ionisation_energy_eV": null, "electron_affinity_eV": null}, "ground_state": {"method": "r²SCAN", "program": "dft", "energy_above_hull_meV_per_atom": 19, "magnetic_order": "none"}, "notes_on_the_results": {"notes": ["As cut, the slab has an electric field inside, from a polar cut or from charge that passes between its sides, and it wasn't relaxed. Another termination of this face needn't have one. Such a field tilts a slab's levels, and makes its energy depend on its thickness. So its figures are unreliable, and none is given as a value."], "on_the_method": {"known_error": "None applies, since it gives no value."}}, "run_times": {"this_property": ["The learned potential PET-OMat, first guess at the structure, which DFT may not use (10 atoms): 10 s on 4 vCPUs (Intel Xeon).", "The learned potential PET-OMat, screening and relaxations of candidate slabs, 4 runs (at most 128 atoms): from 40 s (1 face) to 5.2 min (8 faces) on 16 vCPUs (AMD EPYC), summing to 10 min.", "r²SCAN single point, 11 runs (cell with vacuum): from 29 s (50 atoms, 16 k-points) to 10 min (80 atoms, 60 k-points) on 16 vCPUs (Intel Xeon), summing to 44 min.", "r²SCAN single point, 10 runs: from 8 s (10 atoms, 80 k-points) to 4.5 min (10 atoms, 1,512 k-points) on 4 vCPUs, summing to 14 min.", "r²SCAN relaxation in a fixed cell (30 atoms, 9 k-points, cell with vacuum, 6 steps): 38 s on 4 vCPUs (AMD EPYC 9R45).", "r²SCAN relaxation in a fixed cell, 2 runs (cell with vacuum): 36 s (50 atoms, 9 k-points, 7 steps) and 68 s (60 atoms, 6 k-points, 8 steps) on 16 vCPUs (Intel Xeon).", "r²SCAN relaxation in a fixed cell (40 atoms, 6 k-points, cell with vacuum, 6 steps): 5 s on one H100 GPU.", "r²SCAN single point with band energies, 2 runs (cell with vacuum): 87 s (50 atoms, 16 k-points, bands at 28 k-points) and 2.4 min (60 atoms, 12 k-points, bands at 22 k-points) on 16 vCPUs (Intel Xeon).", "r²SCAN single point with band energies (10 atoms, 4×4×4 k-mesh, bands at 1 k-point): 8 s on 4 vCPUs (Intel Xeon).", "HSE06 single point with band energies (10 atoms, 4×4×4 k-mesh, bands at 1 k-point): 17 s on 16 vCPUs (AMD EPYC).", "HSE06 single point, 2 runs (cell with vacuum): 59 s (30 atoms, 9 k-points) and 84 s (40 atoms, 6 k-points) on 16 vCPUs (Intel Xeon).", "Together these used 18 vCPU-hours and 5 s of an H100.", "These runs were for 6 cuts of its faces together."]}}